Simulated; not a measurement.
{"material": "amorphous Si₆₇Zr₂₄B₉ oxynitride with 16% N", "nominal_atomic_percent": {"B": 3.2, "N": 10.31, "O": 54.11, "Si": 23.84, "Zr": 8.54}, "how_its_cells_were_made": "The learned potential PET-MAD-S 1.6 cooled 6 melts of about 100 atoms (starting temperature 4200 to 4500 K) at 120 K/ps, with its pressure corrected to DFT's, to 45% of their starting temperature, and then to 300 K in a few ps. VASP, in r²SCAN+rVV10 without spin, then relaxed each glass's atoms and volume at 0 K. Springs kept the hot anions from pairing. So fast a quench leaves more disorder than a real glass has, and the composition may really crystallise or unmix.", "cell": "Number 1 of 6. One cell's values scatter about the glass's.", "atoms_in_the_cell": {"B": 3, "N": 11, "O": 56, "Si": 25, "Zr": 9}, "structure": {"method": "A learned potential's quench, last relaxed in r²SCAN+rVV10 by our DFT code.", "cubic_cell_side_angstrom": 11.193, "positions_angstrom": {"B": [[1.11, 0.59, 11.18], [6.14, 1.21, 1.61], [6.98, 9.43, 10.58]], "N": [[4.13, 7.86, 7.67], [8.2, 8.81, 10.04], [3.32, 9.49, 5.75], [7.82, 10.32, 4.44], [0.42, 2.12, 5.1], [10.05, 1.4, 7.1], [6.75, 1.31, 2.92], [6.8, 1.94, 0.48], [8.19, 10.41, 7.53], [6.91, 4.36, 10.29], [6.28, 0.54, 5.91]], "O": [[8.64, 1.14, 9.6], [1.07, 1.47, 10.19], [4.77, 3.91, 0.81], [6.22, 1.77, 8.97], [0.67, 4.32, 3.56], [0.98, 1.89, 2.42], [10.1, 6.83, 4.89], [3.07, 4.98, 6.09], [10.09, 10.32, 9.01], [8.8, 5.06, 3.15], [5.37, 4.76, 4.9], [1.07, 7.04, 3.79], [0.94, 10.88, 6.36], [9.01, 9.66, 1.88], [0.84, 8.33, 6.11], [3.52, 1.82, 9.01], [9.89, 0.46, 3.14], [1.76, 3.84, 9.39], [2.09, 9.44, 8.24], [2.54, 5.05, 0.41], [6.76, 10.77, 10.47], [4.91, 10.77, 3.86], [4.74, 6.57, 0.54], [1.15, 6.39, 9.95], [4.99, 0.58, 1.33], [2.12, 11.08, 0.48], [6.48, 6.44, 3.15], [7.37, 6.34, 5.59], [11.05, 6.11, 1.16], [1.37, 1.95, 7.64], [9.75, 2.55, 1.71], [11.02, 8.37, 11.09], [8.77, 2.62, 4.82], [9.33, 7.88, 7.65], [6.17, 9.05, 6.29], [3.72, 5.6, 2.68], [4.55, 10.44, 8.4], [3.92, 8.84, 1.61], [4.83, 7.26, 5.05], [5.35, 5.44, 7.42], [2.46, 11.0, 3.62], [5.01, 3.11, 6.99], [6.16, 8.72, 0.2], [9.77, 6.26, 10.02], [3.62, 5.69, 9.28], [10.47, 9.24, 4.06], [2.78, 3.25, 3.89], [3.74, 8.6, 10.23], [3.53, 0.94, 5.88], [9.93, 4.34, 6.43], [10.99, 0.35, 0.67], [7.94, 5.43, 8.18], [7.0, 4.14, 1.88], [6.02, 7.01, 9.36], [7.96, 2.88, 7.23], [7.97, 6.46, 0.97]], "Si": [[3.96, 5.28, 1.13], [4.57, 4.48, 6.31], [9.33, 2.82, 6.35], [1.8, 9.55, 6.64], [10.72, 1.31, 2.03], [9.25, 0.43, 8.23], [6.05, 6.25, 4.69], [4.65, 8.46, 6.16], [11.04, 6.73, 10.84], [4.64, 8.17, 0.33], [1.26, 2.68, 3.85], [0.06, 7.99, 4.75], [3.64, 9.15, 8.71], [4.76, 6.55, 8.51], [3.53, 10.93, 4.83], [7.56, 5.66, 2.25], [7.08, 1.13, 10.17], [6.32, 3.59, 0.43], [8.9, 9.17, 8.48], [9.23, 10.16, 3.45], [7.2, 10.33, 6.14], [2.26, 5.22, 10.01], [6.41, 0.26, 4.23], [0.5, 1.26, 6.48], [2.0, 2.26, 9.06]], "Zr": [[4.72, 1.05, 7.51], [2.56, 5.21, 4.16], [8.26, 2.75, 2.99], [9.76, 9.76, 0.05], [9.01, 6.11, 6.65], [6.67, 3.8, 8.3], [10.7, 5.78, 3.03], [7.77, 6.29, 10.11], [3.46, 10.71, 1.92]]}}, "density": {"method": "The volume that VASP's r²SCAN+rVV10 gave after the learned potential's quench.", "known_error": "It was 4% from the measured density (root mean square) in 45 oxide glasses and dense films.", "g_per_cm3": 3.09}, "thermal_conductivity": {"method": "Calculated by the harmonic theory of Allen and Feldman, in r²SCAN+rVV10 without spin, by our plane-wave PAW DFT code. That relaxed the cell's atoms again at its volume, to 0.003 eV/Å, and found its force constants by perturbation theory, at 500 eV and Γ. They were interpolated to 4×4×4 wavevectors, with the long-ranged forces of the Born charges. A mode's diffusivity sums its couplings to the others by the heat flux, and we gave that sum's delta function a Gaussian's standard deviation of 1.4 meV, which is four spacings of the lower half of the modes. The modes have Bose–Einstein statistics, and the structure is frozen at every temperature. Anharmonicity, the long free paths of sound waves, any electrons' heat and a film's interfaces are left out.", "known_error": "It usually reads low, and it failed its check on films. For about 55 bulk oxide glasses at room temperature, it gave a median 0.8 of the measured value, and 0.65 to 1.1 for eight in ten. About a quarter of those were measured as diffusivities, which we multiplied by our own heat capacities. For 19 oxide and nitride films the median was 0.8 too, but that range was 0.5 to 1.6, and it predicted the changes between one laboratory's films no better than assuming none. In–Zn and In–Ga–Zn oxides read 0.45 to 0.75, and no oxide of Hf or Zr could be checked. Other temperatures are nearly unchecked, and the cold values can be much lower still, as Si₃N₄'s was at 100 K.", "at_300_k_w_per_m_k": 0.771, "along_x_y_and_z_at_300_k_w_per_m_k": [0.709, 0.8, 0.805], "by_temperature_w_per_m_k": {"100 K": 0.395, "150 K": 0.54, "200 K": 0.642, "250 K": 0.715, "300 K": 0.771, "400 K": 0.849, "500 K": 0.898, "600 K": 0.93}}, "dielectric_response": {"method": "Perturbation theory in r²SCAN+rVV10 by our DFT code, on a shifted 2×2×2 mesh, with the ions' part from the harmonic modes at Γ. One soft mode can dominate that part in a cell.", "known_error": "These weren't themselves checked against measurements. In 356 oxide cells both constants were a median 2% above those of a method in VASP, whose static constant erred by about 25% against measured oxides. That one was 1.6 to 1.8 times too high for five of nine films with much La or Zr, and only 0.4 to 0.6 of the four highest measured constants, those of Nb₂O₅, SrTa₂O₆, LaLuO₃ and a bismuth borate.", "electronic_dielectric_constant": 2.97, "static_dielectric_constant": 7.38, "mean_born_charges_e": {"B": 2.36, "N": -2.26, "O": -1.92, "Si": 3.39, "Zr": 4.46}}, "run_times": ["r²SCAN+rVV10 relaxation, perturbation theory with a field and Allen–Feldman sums in our DFT code (104 atoms): 480 s on 16 vCPUs (AMD EPYC)."]}